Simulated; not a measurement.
{"step": "Ni(CH2CHCH2)(Cp)* → Ni(cyclo[CCHCHCHCH])(CH2CHCH2)* + H*", "covered_by": "(Cp)*, 5 in the cell, or 3.0 a nm²", "abbreviations": {"Cp": "cyclopentadienyl, C5H5"}, "face": "NiAl(110)", "about": "Part of a network of reactions for the thermal atomic layer deposition of NiAl on itself. The slab was cut from the crystal at rev-vdW-DF2's lattice (a = 2.881 Å), and is 6.2 Å thick, with its lowest 50% of atoms held and Al and Ni outermost. In rev-vdW-DF2 it had the lowest surface energy of 8 endings of 5 low-index faces that aren't polar, each in its smallest cell, at chemical potentials midway between those of the film's equilibria with its two neighbouring solids. In rev-vdW-DF2's tests of this slab with Cl, CO and an adatom, a finer k-mesh than the energies' moved an energy of adsorption by up to 0.02 eV (1.2%), a wider cell (where the site was the same) by 0.01 eV (1.1%), and more held layers by 0.04 eV (2.9%), where the percentages are of those energies' mean size.", "method": "Plane-wave PAW DFT in our DFT code. rev-vdW-DF2 made the structures and vibrations, from starts that learned potentials proposed, and r²SCAN+rVV10, optB88-vdW and RPBE are single points on those structures. optB88-vdW is close kin to rev-vdW-DF2, so their agreement shows little. RPBE has no dispersion, so it binds large fragments too weakly, to the slab and to each other. A star marks what is adsorbed. Energies are electronic, with no zero-point energy unless they say so. PET-MAD ran with D3 dispersion. The slab is Al56Ni56, with its lowest 56 atoms held, in a cell of 1.64 nm² by 27.5 Å, with a dipole correction. Its k-mesh is 2×2 shifted for structures and 3×3 for energies, which are extrapolated from a Gaussian smearing of 0.2 eV. Each energy had a search for lower electronic states. rev-vdW-DF2's also tested for a magnet, and the other methods have spin only where it found one. In a bond or a structure the slab's atoms are marked (s) and the layer's (l), and z is from the slab's highest atom under the layer alone. Atoms count as bonded within 1.22 times the sum of their covalent radii plus 0.1 Å, and hollows of different stacking aren't told apart. Wavenumbers are with the slab held still, so by the reduced mass the stretch of a bond to one of its atoms is too low, by up to about half where that atom is much the lighter. The layer is held still too, so the stretch of a heavy atom's bond to one of its light atoms can be several times too low. The layer's copies are spectators, and whatever the equation names is added to them. Every structure has that same count, which stay whole on the slab but are arranged anew, and its energy is taken against the layer alone, as its own search arranged it, which needn't be the lowest way. What is added can squeeze the spectators into the rest of a small cell, which can cost more than on a wide face at this coverage. Only a metal atom that is added, bare or in a complex, may bond to spectators, and not if one of its ligands is their like. Any other bond to one counts as another species, and so as another step. Whether such a layer would form, or last at a process's temperature, isn't tested here. Each reactant and product is at its lowest found, in a cell of its own with the whole layer. But Ni(CH2CHCH2)(Cp)* was sought by landing the free molecule, so a lower form may lie behind a barrier. A path may pass through such a form, and the values still count from the given one.", "the_layer_alone_in_rev-vdW-DF2": {"copies_by_their_bonds": {"C to 1 Al; C to 1 Al and 1 Ni (×2); C to 1 Ni (×2)": 1, "C to 1 Al; C to 1 Al and 1 Ni; C to 1 Ni (×3)": 1, "C to 1 Ni": 1, "C to 1 Al (×2); C to 1 Ni": 1, "C to 1 Al; C to 1 Ni": 1}}, "search": "The learned potential PET-MAD began 18 scans and 40 guesses with the bonds half made, tried tops in 80 further arrangements of the spectators, and refined the lowest. DFT tried 3 of its lowest paths, and a lower one may exist. Moves between sites, of the spectators too, are taken to be faster than the step.", "known_errors": ["Against 15 barriers of small molecules on Ru, Rh, Ir and NiAl, derived from measurements (three are those of functionals that match molecular beams, one of them RPBE), the mean absolute error was 0.41 eV (46% of the mean size) in rev-vdW-DF2, 0.50 (55%) in r²SCAN+rVV10, 0.35 (39%) in optB88-vdW and 0.16 (18%) in RPBE. On average rev-vdW-DF2 put the 7 from the gas 0.56 eV (77%) too low, the 5 splittings on the surface 0.29 eV (31%) too low and the 3 recombinations 0.28 eV (22%) too high. In rev-vdW-DF2, 29 differences between them of over 0.2 eV (0.87 on average) were 58% off, and 86% had the right sign. So rev-vdW-DF2 missed our pass mark (0.2 eV and 25%, with differences under 50% off and 85% right in sign). RPBE met it. Trends between faces are barely tested. No measured case had a halogen, a precursor or a large ligand, or was on Mo or a silicide.", "In all 26 whole reactions that were checked against tabulated enthalpies (of metal halides, carbonyls and RuO₄), all four methods put the way from the gaseous precursor to the film too far uphill, by a mean 1.6 to 1.9 eV a molecule (47% to 57% of the mean size). Their spread doesn't show this error, and how it's shared among the steps is unknown.", "That check is of clean faces. Among spectators only two values were checked, water's binding among O on Ru and CO's barrier to burning among O on Rh (with 0.44 of a layer, against the measured 0.5), and the mean absolute error was 0.18 eV (20% of the mean size) in rev-vdW-DF2, 0.33 (37%) in r²SCAN+rVV10, 0.18 (21%) in optB88-vdW and 0.27 (30%) in RPBE. These are too few for a pass.", "A lower arrangement may exist. A fragment that is no step's reactant has seldom had such a start.", "Of 161 random states and tops on covered faces, a search twice as long from another seed found one lower by over 0.1 eV for 29 (18%), by 1.12 eV at most, and only a higher one for 25. It found one for 1 of the 2 that had none.", "In 14 random cases with no spin in the narrower cells, VASP's r²SCAN+rVV10 gave the saddles' heights over their two ends within 0.008 eV of this program's on average (1.0% of their mean size), and 0.04 eV at worst."], "outcome": "The top is a saddle that was converged on DFT's forces, with a negative curvature along its mode. DFT relaxations from its two sides gave the structures before and after it. Those could stop at 0.05 eV/Å, so either may be a shelf and no true minimum.", "top_above_the_reactants_eV": {"covered": {"rev-vdW-DF2": 1.68, "r²SCAN+rVV10": 1.55, "optB88-vdW": 1.76, "RPBE": 2.56, "range": "1.01 eV, 54% of their mean size (0.21 eV without RPBE)"}, "clean": {"rev-vdW-DF2": 0.79, "r²SCAN+rVV10": 0.69, "optB88-vdW": 0.89, "RPBE": 1.32}}, "top_above_the_free_molecule_eV": {"covered": {"rev-vdW-DF2": 1.13, "r²SCAN+rVV10": 0.95, "optB88-vdW": 1.05, "RPBE": 2.94, "range": "1.99 eV, 131% of their mean size (0.18 eV without RPBE)", "signs": "agree"}, "clean": {"rev-vdW-DF2": 0.19, "r²SCAN+rVV10": 0.02, "optB88-vdW": 0.2, "RPBE": 1.5}}, "rise_of_the_top_from_the_clean_face_eV": {"rev-vdW-DF2": 0.94, "r²SCAN+rVV10": 0.93, "optB88-vdW": 0.85, "RPBE": 1.44, "range": "0.59 eV, 57% of their mean size (0.09 eV without RPBE)", "signs": "agree"}, "rates": {"about": "By transition-state theory, at kT/h over the highest in free energy of the top and the two sides, with no tunnelling, diffusion or count of equivalent paths. Where two fragments meet, a constant is per site, and is to be multiplied by both coverages. The adsorbate's atoms vibrate harmonically on a rigid slab, with imaginary modes and those under 50 cm⁻¹ raised to that, which understates the entropy of what is loosely bound. They leave out the layer's own vibrations and the entropy of its arrangements. The products apart have no energy here, so no rise to them is counted.", "°C": [200, 300, 400], "forward": {"rev-vdW-DF2_zero_point_change_to_the_top_eV": -0.17, "rev-vdW-DF2_prefactor_over_the_top_at_300_°C_per_s": "6.7e+11", "log10_rate_constant_per_s": {"rev-vdW-DF2": [-4.2, -1.4, 0.6], "r²SCAN+rVV10": [-2.9, -0.3, 1.5], "optB88-vdW": [-5.2, -2.2, 0.0], "RPBE": [-13.7, -9.2, -6.0], "range": [10.8, 8.9, 7.5], "range_without_RPBE": [2.3, 1.9, 1.5]}}, "from_the_gas": {"about": "Of an ideal gas that is trapped at every collision, and then either leaves or takes this step, on 15 sites a nm². It assumes a free way to where the path begins, which may be a ready hole in the layer, so the real chance may be orders of magnitude lower.", "collisions_per_site_and_s_at_10_Pa": [6300.0, 5700.0, 5300.0], "log10_chance_per_collision_if_the_way_in_is_free": {"rev-vdW-DF2": [-16.3, -14.3, -12.8], "r²SCAN+rVV10": [-14.4, -12.7, -11.5], "optB88-vdW": [-15.4, -13.6, -12.2], "RPBE": [-35.6, -30.2, -26.4], "range": [21.2, 17.5, 14.9], "range_without_RPBE": [1.9, 1.6, 1.3]}}}, "in_rev-vdW-DF2": {"apart": {"Ni(CH2CHCH2)(Cp)*": "it lies clear of the slab"}, "along_the_path": {"before": {"eV_against_the_top_on_the_structures_mesh": -1.62, "parting_C12–H13_Å": 1.09, "bonded": "it lies clear of the slab"}, "top": {"eV_against_the_top_on_the_structures_mesh": 0.0, "parting_C12–H13_Å": 1.58, "bonded": "C to 1 Ni; H to 1 Ni"}, "after": {"eV_against_the_top_on_the_structures_mesh": -0.29, "parting_C12–H13_Å": 2.26, "bonded": "C to 1 Ni; H to 1 Al and 2 Ni"}}, "at_the_top": {"bonds_to_the_slab_Å": {"C12–Ni(s)": [2.05], "H13–Ni(s)": [1.59]}, "own_bonds_Å": {"Ni1–C2": 2.0, "Ni1–C5": 1.95, "C2–C5": 1.42, "Ni1–C7": 2.0, "C5–C7": 1.42, "Ni1–C10": 2.07, "Ni1–C12": 2.33, "C10–C12": 1.45, "Ni1–C14": 2.15, "C12–C14": 1.43, "Ni1–C16": 2.06, "C14–C16": 1.45, "Ni1–C18": 2.05, "C10–C18": 1.44, "C16–C18": 1.41}, "bader_charge_e": -0.36, "bader_charges_e": {"Ni1": 0.55, "C2": -0.13, "C5": -0.08, "C7": -0.13, "C10": -0.13, "C12": -0.25, "C14": -0.15, "C16": -0.11, "C18": -0.1}, "work_function_eV": {"the_layer_alone": 3.87, "with_it": 3.64}, "wavenumbers_cm-1": "1007i 42 65 78 83 92 149 161 188 203 274 331 356 372 412 453 560 562 582 650 717 748 773 809 817 823 860 886 898 904 911 943 993 1001 1007 1033 1096 1155 1174 1207 1254 1300 1332 1371 1402 1450 1453 1468 3010 3018 3070 3082 3096 3104 3105 3127 3140", "to_the_nearest_spectators_Å": ["H6–H(l) 2.06", "H11–H(l) 2.25", "C10–H(l) 2.39"], "structure_Å": "Ni1 0.00 0.00 4.06; C2 -1.32 -1.03 5.16; H3 -1.31 -0.52 6.13; H4 -2.31 -1.26 4.75; C5 -0.22 -1.81 4.75; H6 -0.35 -2.63 4.03; C7 1.08 -1.34 5.07; H8 1.95 -1.80 4.60; H9 1.27 -0.86 6.04; C10 1.33 1.25 3.09; H11 2.39 1.05 2.95; C12 0.31 1.16 2.07; H13 -0.16 0.15 0.95; C14 -0.90 1.46 2.78; H15 -1.91 1.40 2.36; C16 -0.60 1.97 4.10; H17 -1.33 2.36 4.81; C18 0.80 1.87 4.28; H19 1.37 2.16 5.16; Ni(s) 0.64 1.19 0.05; H(l) 0.11 -2.15 2.09; H(l) 4.24 0.05 2.16; H(l) 2.83 2.93 2.27"}}, "notes": ["Some of the clean face's values are from a cell of another width.", "In RPBE the reactant lies above the free molecule at this structure, so barriers and rates from that state mean little there."], "run_times": ["a search for a fragment's layers with the learned potential PET-MAD (212 atoms): 7,617 s on 16 vCPUs (AMD EPYC).", "anneals by molecular dynamics, and relaxations with a learned potential, and not DFT (162 atoms): 103 s on one shared H100.", "relaxations with a learned potential, and not DFT (162 atoms): 2 s on one shared H100.", "rev-vdW-DF2 relaxation of a slab in our DFT code, 5 runs (162 atoms): 268 to 1,129 s each on 16 vCPUs (AMD EPYC, Intel Xeon).", "rev-vdW-DF2 single point on a slab in our DFT code, with a search for lower electronic states, 4 runs (162 to 181 atoms): 44 to 1,259 s each on 16 vCPUs (AMD EPYC, Intel Xeon).", "a search for a fragment's poses with the learned potential PET-MAD (131 atoms): 911 s on 16 vCPUs (Intel Xeon).", "a search for a step's saddles with the learned potential PET-MAD, 2 runs (131 to 181 atoms): 1,163 to 5,638 s each on 16 vCPUs (AMD EPYC, Intel Xeon).", "a search for a fragment's poses among spectators with the learned potential PET-MAD (181 atoms): 1,171 s on 16 vCPUs (AMD EPYC).", "rev-vdW-DF2 search for a saddle and its ends in our DFT code, with the learned potential PET-MAD choosing the steps (181 atoms): 3,682 s on 16 vCPUs (Intel Xeon).", "r²SCAN+rVV10 single point on a slab in our DFT code, with a search for lower electronic states, 2 runs (162 to 181 atoms): 324 to 348 s each on 16 vCPUs (AMD EPYC).", "optB88-vdW single point on a slab in our DFT code, with a search for lower electronic states, 2 runs (162 to 181 atoms): 120 to 168 s each on 16 vCPUs (AMD EPYC).", "RPBE single point on a slab in our DFT code, with a search for lower electronic states, 2 runs (162 to 181 atoms): 85 to 139 s each on 16 vCPUs (AMD EPYC).", "rev-vdW-DF2 force constants of an adsorbate by finite differences in our DFT code, 4 runs (181 atoms): 1,036 to 3,443 s each on 16 vCPUs (AMD EPYC, Intel Xeon)."]}